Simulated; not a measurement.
{"formula": "ScHf2Co3", "space_group": "P4/mmm", "property": "electric field gradients and quadrupole couplings", "method": {"name": "r²SCAN", "program": "dft", "known_error": "In our tests on 74 crystals, none a known magnet or with a U, 83 quadrupole couplings lay typically 10% from the measured ones, but small ones can be far off, and in four salts with nearly degenerate d orbitals Fe's Mössbauer splittings were mostly 1.6 to 3 times too large."}, "notes": ["The gradients are for atoms at rest. Vzz is the tensor's principal value of largest size. A coupling is the size of eQVzz/h, for the isotope's tabulated quadrupole moment Q (Stone, IAEA, INDC(NDS)-0833, 2021). A site's number counts its element's sites in the structure's order.", "Spin–orbit coupling is left out, which can move the gradients at and beside Hf. In our tests it moved some heavy elements' by next to nothing, and Bi's in Bi₂Se₃ by over half.", "The gradients are those of the magnetic state, whose order, uneven filling of the orbitals or slight distortion can give a site a gradient or an asymmetry that the structure's symmetry forbids. Where it makes a site's atoms differ, the largest is given. An NQR line leaves out the hyperfine field of that order, which would split it.", "The remaining notes are on the crystal's structure and ground state.", "r²SCAN can give a metal moments that are too large, or that the real one lacks, and can choose the wrong order."], "caution": "Some of these results are doubtful; see the notes after them.", "structure": {"cell": {"a": 3.16, "c": 9.502}, "sites": [["Sc", "1a", 0, 0, 0], ["Hf", "2g", 0, 0, 0.3317], ["Co", "1d", 0.5, 0.5, 0.5], ["Co", "2h", 0.5, 0.5, 0.1752]], "relaxed_in": "r²SCAN", "starting_structure": "a calculated one from the Alexandria database"}, "values": {"sites": {"Sc": {"Vzz_1e21_V_per_m2": -0.73, "asymmetry": 0.0, "Vzz_axis": "along c", "isotope": "45Sc", "quadrupole_coupling_size_MHz": 3.87, "highest_NQR_line_MHz": 0.829}, "Hf": {"Vzz_1e21_V_per_m2": 2.04, "asymmetry": 0.0, "isotope": "177Hf", "quadrupole_coupling_size_MHz": 166, "highest_NQR_line_MHz": 35.6}, "Co1": {"Vzz_1e21_V_per_m2": -0.62, "asymmetry": 0.0, "isotope": "59Co", "quadrupole_coupling_size_MHz": 6.29, "highest_NQR_line_MHz": 1.35}, "Co2": {"Vzz_1e21_V_per_m2": 0.23, "asymmetry": 0.0, "isotope": "59Co", "quadrupole_coupling_size_MHz": 2.34, "highest_NQR_line_MHz": 0.501}}}, "ground_state": {"method": "r²SCAN", "program": "dft", "energy_above_hull_meV_per_atom": 0, "magnetic_order": "ferromagnetic"}, "notes_on_the_results": {"notes": ["At Hf, Co1 and Co2, a coarser mesh of k-points may change the gradient by up to a quarter, or by 0.04 × 10²¹ V/m² where it is small."]}, "run_times": {"this_property": ["r²SCAN single point with electric field gradients, 2 runs (6 atoms, spin-polarised): 33 s (1,960 k-points) and 49 s (3,888 k-points) on 16 vCPUs (AMD EPYC)."]}}